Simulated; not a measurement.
{"formula": "Rb6IBr5", "space_group": "C2/m", "property": "relaxed structure and formation energy", "method": {"name": "r²SCAN+rVV10", "program": "dft"}, "notes": ["A learned potential took the relaxation's first steps, and DFT finished it. No distortion of lower symmetry was looked for, except any that an order of spins or orbitals brings, so the crystal may be unstable against one.", "The values with spin–orbit coupling rest on a further run, with no atom moved. All the others leave it out.", "The hull is built from a list of measured and predicted phases of these elements, in the same method. Most of those were relaxed by a learned potential and then loosely by DFT, which in a few left the potential's cell as it was.", "A label such as Rb1 counts that element's sites, in the structure's order.", "The formation energy is relative to bcc Rb, solid I₂ and solid Br₂.", "Our list of phases has no other structure of this formula, so none was compared.", "The gap of a halide in r²SCAN+rVV10 is typically 25 to 35% too narrow, by our tests.", "With spin–orbit coupling a gap in r²SCAN+rVV10 is usually too narrow, so it needn't be nearer the real one than the gap without."], "values": {"formation_energy_eV_per_atom": -1.932, "energy_above_hull_meV_per_atom": 7, "cohesive_energy_eV_per_atom": 3.09, "band_gap_eV": 4.6, "gap_is_direct": true, "least_direct_gap_eV": 4.6, "density_g_per_cm3": 3.46, "volume_Å3_per_atom": 41.51, "magnetic_order": "none", "formation_energy_with_spin_orbit_eV_per_atom": -1.927, "band_gap_with_spin_orbit_eV": 4.36, "least_direct_gap_with_spin_orbit_eV": 4.36, "dimensions_of_bonding": 3, "is_polar": false, "nearest_neighbours_Å": {"Rb–Br": 3.36, "Rb–I": 3.57}, "neighbours": {"Rb1": "5 Br (1 at 3.36, 2 at 3.44 and 2 at 3.45 Å) and 1 I at 3.57 Å [RbBr₅I octahedron]", "Rb2": "5 Br at 3.39 to 3.48 Å and 1 I at 3.57 Å [RbBr₅I octahedron]", "I": "6 Rb at 3.57 Å", "Br1": "6 Rb (2 at 3.36 and 4 at 3.47 Å)", "Br2": "6 Rb at 3.45 Å", "Br3": "6 Rb (2 at 3.39, 2 at 3.44 and 2 at 3.48 Å)"}, "lowest_mixture_of_other_formulas": [{"formula": "RbBr", "space_group": "Pm-3m", "share_of_atoms": 0.833, "formation_energy_eV_per_atom": -1.985, "structure_is_from": "the Materials Project"}, {"formula": "RbI", "space_group": "Fm-3m", "share_of_atoms": 0.167, "formation_energy_eV_per_atom": -1.71, "structure_is_from": "the Materials Project"}], "energy_above_that_mixture_meV_per_atom": 7}, "structure": {"cell": {"a": 8.484, "b": 14.69, "c": 8.481, "beta": 109.51}, "sites": [["Rb", "4i", 0.2596, 0, 0.7449], ["Rb", "8j", 0.2421, 0.3276, 0.7439], ["I", "2a", 0, 0, 0], ["Br", "2d", 0, 0.5, 0.5], ["Br", "4g", 0, 0.3328, 0], ["Br", "4h", 0, 0.1631, 0.5]], "relaxed_in": "r²SCAN+rVV10", "before_relaxation": {"source": "a calculated one from the Alexandria database", "space_group": "C2/m", "cell": {"a": 8.688, "b": 15.035, "c": 8.678, "beta": 109.54}, "sites": [["Rb", "4i", 0.2589, 0, 0.7441], ["Rb", "8j", 0.2429, 0.3278, 0.7451], ["I", "2a", 0, 0, 0], ["Br", "2d", 0, 0.5, 0.5], ["Br", "4g", 0, 0.3331, 0], ["Br", "4h", 0, 0.1647, 0.5]]}}, "notes_on_the_results": {"notes": ["The RbBr in the mixture lies 3 meV per atom below its usual form, which is in space group Fm-3m (COD 9009737).", "The relaxed crystal is itself among the listed phases, one from Alexandria.", "No moments survive from a start with parallel spins.", "The band gap is direct, at Γ."], "on_the_method": {"known_error": "On compounds with a large volume per atom in our tests, it missed measured formation enthalpies by 0.06 eV per atom and volumes by 1.7% on average. Its competing phases and elements may have used any of our builds. Put on one zero, their energies agreed within 0.13 meV per atom in nine of ten, but about one magnetic run in fifty ended in another state."}}, "run_times": {"relaxation_and_ground_state": ["The learned potential PET-MAD, first guess at the structure, which DFT may not use (12 atoms): 10 s on 4 vCPUs (AMD EPYC).", "r²SCAN+rVV10 single point, 2 runs (12 atoms): 11 s (18 k-points) and 27 s (3×3×3 k-mesh, spin-polarised) on 4 vCPUs (Intel Xeon).", "r²SCAN+rVV10 relaxation, 2 runs (12 atoms): 5 s (3×3×3 k-mesh, 5 steps) and 14 s (100 k-points, 2 steps) on 16 vCPUs.", "r²SCAN+rVV10 single point with band energies (12 atoms, 3×3×3 k-mesh, bands at 75 k-points): 7 s on 16 vCPUs (AMD EPYC).", "r²SCAN+rVV10 single point with band energies (12 atoms, 3×3×3 k-mesh, bands at 5 k-points): 13 s on 4 vCPUs (Intel Xeon).", "r²SCAN+rVV10+SOC single point with band energies, 2 runs (12 atoms, 18 k-points): 9 s (with a search for the band edges over many further k-points) and 10 s (bands at 10 k-points) on 16 vCPUs (AMD EPYC).", "Together these used 16 vCPU-minutes."]}}